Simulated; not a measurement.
{"formula": "Pb2O3", "space_group": "R-3", "property": "large polarons", "method": {"name": "r²SCAN, by Fröhlich's model and Feynman's solution of it, from the band masses, the Born charges and the vibrations at Γ", "program": "dft", "known_error": "In our tests on six simple semiconductors and halides, the electrons' coupling lay within 20% of the value that follows from measurements in five (listed by Devreese, arXiv:cond-mat/0004497) and was half of it in CuCl (whose measured phonon we took from memory), and holes, edges of d or f bands and compounds of Pb, Bi or Po weren't tested."}, "notes": ["Spin–orbit coupling is left out. Where an edge is made of the levels of Pb, other than s levels, it can change that carrier's mass severalfold, and the other values change with the mass.", "Masses are in electron masses, at the polar phonons' energy from each band edge, and α is the Fröhlich coupling. The model leaves out short-range forces, which can trap a carrier whatever its α.", "Here k is in the reciprocal vectors of the cell that is given.", "The remaining notes are on the crystal's structure and ground state.", "The gap in r²SCAN is typically 20 to 30% too narrow, by our tests."], "caution": "The crystal's structure or ground state is in some doubt; see the notes after the results.", "values": {"electron_frohlich_coupling": 2.05, "electron_polaron_binding_meV": 111, "electron_polaron_mass_m_e": 1.9, "hole_frohlich_coupling": 2.33, "hole_polaron_binding_meV": 122, "hole_polaron_mass_m_e": 2.5, "mean_longitudinal_polar_phonon_meV": 52}, "structure": {"cell": {"a": 5.693, "c": 19.052}, "sites": [["Pb", "6c", 0, 0, 0.1173], ["Pb", "6c", 0, 0, 0.3356], ["O", "18f", 0.0042, 0.3578, 0.938]], "relaxed_in": "r²SCAN", "starting_structure": "a calculated one from the Open Quantum Materials Database"}, "ground_state": {"method": "r²SCAN", "program": "dft", "energy_above_hull_meV_per_atom": 30, "magnetic_order": "none"}, "notes_on_the_results": {"notes": ["ε∞ is 5.37 and ε₀ is 12.8, and 1/ε∞ − 1/ε₀, as a mean over directions, is 0.108. The longitudinal polar modes that screen most lie between 29 and 67 meV.", "Electrons, at the zone-boundary point k = (0, 0, 1.5): the conductivity mass is 1.2, and α uses ⟨√m⟩² = 1.3. Summed over the polar modes, α is 2.05, and with a mean phonon of 53 meV the length √(ħ/2mω) is 7.4 Å. The polaron is bound by 111 meV, and its mass is 1.9. With the band's anisotropy, the coupling is taken to add to the polaron's mass as α = 2.50 would in a round band. By direction and band, the masses run from about 0.58 to 2.3 or more, so one mass stands for them only roughly.", "Holes, at a point near k = (0.63, −0.38, 0.8): the conductivity mass is 1.3, and α uses ⟨√m⟩² = 1.6. Summed over the polar modes, α is 2.33, and with a mean phonon of 51 meV the length √(ħ/2mω) is 6.8 Å. The polaron is bound by 122 meV, and its mass is 2.5. With the band's anisotropy, the coupling is taken to add to the polaron's mass as α = 3.05 would in a round band. By direction and band, the masses run from about 0.82 to 8.7 or more, so one mass stands for them only roughly.", "The remaining notes are on the crystal's structure and ground state.", "Another structure of this formula, one from the Materials Project in space group P2_1/c, lies 21 meV per atom below the crystal."]}, "run_times": {"this_property": ["r²SCAN DFPT Γ-point phonons, permittivity and Born charges with their ground state (10 atoms, 98 k-points, further k-points of its own for the field's response): 25 s on 16 vCPUs (AMD EPYC).", "r²SCAN single point with band energies, 2 runs (10 atoms, 4×4×4 k-mesh): 6 s (bands at 1 k-point) and 15 s (bands at 77 k-points) on 4 vCPUs (AMD EPYC).", "r²SCAN single point with band energies (10 atoms, 4×4×4 k-mesh, bands at 393 k-points): 10 s on 16 vCPUs (AMD EPYC).", "Together these used 11 vCPU-minutes."]}}